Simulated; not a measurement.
{"formula": "Y2Cu4Ga3Sn", "space_group": "P-4m2", "property": "electric field gradients and quadrupole couplings", "method": {"name": "r²SCAN", "program": "dft", "known_error": "In our tests on 74 crystals, 83 quadrupole couplings of various elements lay typically 10% from the measured ones, and within 25% four times in five, though small ones can be far off."}, "notes": ["Spin–orbit coupling is left out, which can move the gradients at and beside Sn. In our tests it moved some heavy elements' by next to nothing, and Bi's in Bi₂Se₃ by over half."], "caution": "Some of these results are doubtful; see the notes after them.", "values": {"sites": null}, "structure": {"cell": {"a": 4.152, "c": 10.205}, "sites": [["Y", "2g", 0, 0.5, 0.2343], ["Cu", "1a", 0, 0, 0], ["Cu", "1b", 0.5, 0.5, 0], ["Cu", "2g", 0, 0.5, 0.6466], ["Ga", "1c", 0.5, 0.5, 0.5], ["Ga", "2g", 0, 0.5, 0.8771], ["Sn", "1d", 0, 0, 0.5]], "relaxed_in": "r²SCAN", "starting_structure": "a calculated one from the Alexandria database"}, "ground_state": {"method": "r²SCAN", "program": "dft", "energy_above_hull_meV_per_atom": 44, "magnetic_order": "none"}, "notes_on_the_results": {"notes": ["The gradients are for atoms at rest. Vzz is the tensor's principal value of largest size, in 10²¹ V/m², and η its asymmetry. C_Q is the size of eQVzz/h, for ⁶³Cu, which has spin 3/2 and Q = −220 mb (Stone, IAEA, INDC(NDS)-0833, 2021). A site's number counts its element's sites in the structure's order. None is given as a value, since a gradient at Cu didn't settle.", "The gradient at Cu1 didn't settle, since its Vzz of about +0.01 changes by 0.06 on a coarser mesh of k-points.", "The gradient at Cu2 didn't settle, since its Vzz of about +0.11 changes by 0.08 on a coarser mesh of k-points.", "At Cu3, Vzz = −0.34 along c (towards a neighbouring Ga) and η = 0.30, so ⁶³Cu has C_Q = 1.80 MHz and its NQR line at 0.915 MHz.", "By Löwdin's projections, Cu3's d orbitals hold 9.71 electrons, and dxy + dx²−y² − (dxz + dyz)/2 − dz² is 0.00, with z along the axis of Vzz. These counts move charge from anions to cations, so they compare only between sites with like neighbours, and to about 0.03 electron. A positive imbalance makes Vzz more positive, but uneven p orbitals, which aren't counted, often outweigh it.", "Vzz at other sites: Y +3.37, Ga1 −5.52, Ga2 +0.86, Sn −11.6.", "At another element's site that isn't called unsure, a coarser mesh of k-points may change the gradient by up to a quarter, or by 0.04 × 10²¹ V/m² where it is small."]}, "run_times": {"this_property": ["r²SCAN single point with electric field gradients (10 atoms, 2,250 k-points): 29 s on 16 vCPUs (AMD EPYC).", "r²SCAN single point with electric field gradients (10 atoms, 1,024 k-points): 53 s on 4 vCPUs (AMD EPYC).", "r²SCAN single point (10 atoms, 486 k-points): 45 s on 4 vCPUs (AMD EPYC).", "Together these used 14 vCPU-minutes."]}}